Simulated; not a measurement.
{"formula": "Tl2CdF8", "space_group": "C2/m", "property": "refractive index and optical absorption", "method": {"name": "r²SCAN by independent particles, moved to HSE06's gap, without excitons, local fields, phonons or spin–orbit coupling", "program": "dft", "known_error": "In our tests on 54 crystals with direct gaps over 1.2 eV, it missed the refractive index measured below the gap by 3% on average, while Abbe numbers were about a quarter too high, and absorption near the edge was often only half the measured."}, "notes": ["If p, d or f levels of Tl form a band edge, spin–orbit coupling mixes them, which can brighten a weak or forbidden transition, though not one that parity forbids, and can shrink the spread between polarisations.", "The onsets share the error of HSE06's gap. In our tests on 31 oxides and halides of Zn, Cd, Ga, In, Ge, Sn or Sb, HSE06's gap was nearly always narrower than the measured one, by 0.55 eV on average.", "The remaining notes are on the crystal's structure and ground state.", "The gap of a halide in r²SCAN is typically 25 to 35% too narrow, by our tests."], "values": {"refractive_index_at_long_wavelengths": 1.63, "electronic_permittivity": 2.65, "refractive_index_at_589_nm": 1.65, "refractive_index_at_589_nm_by_polarisation": {"at 35° from c": 1.62, "along b": 1.63, "at 21° from a": 1.71}, "birefringence_at_long_wavelengths": 0.078, "birefringence_at_589_nm": 0.085, "abbe_number": 31, "onset_of_direct_absorption_at_1_per_μm_eV": 4.25, "onset_above_band_gap_eV": 0.66, "onset_of_direct_absorption_at_10_per_μm_eV": 5.06, "direct_absorption_at_589_nm_per_μm": 0, "efficiency_of_an_ideal_solar_cell_0.5_μm_thick_by_direct_absorption_percent": 0.1}, "structure": {"cell": {"a": 9.32, "b": 6.939, "c": 5.32, "beta": 104.42}, "sites": [["Tl", "4i", 0.3221, 0, 0.5624], ["Cd", "2a", 0, 0, 0], ["F", "4i", 0.1634, 0, 0.7794], ["F", "4i", 0.4353, 0, 0.2505], ["F", "8j", 0.1478, 0.195, 0.2923]], "relaxed_in": "r²SCAN", "starting_structure": "a calculated one from the Alexandria database"}, "ground_state": {"method": "r²SCAN", "program": "dft", "energy_above_hull_meV_per_atom": 33, "magnetic_order": "none"}, "notes_on_the_results": {"notes": ["Every transition is moved up by 1.23 eV, which makes the least direct gap 3.58 eV, as in HSE06. That is also its band gap.", "The transition across r²SCAN's least direct gap, at Γ, is forbidden or nearly so: its Kane energy 2|p|²/m is under 0.01 eV. The first transition at that point whose mean Kane energy is 1 eV or more lies 1.36 eV higher.", "Direct absorption that is under 1 per μm, but can still matter in a thick piece, begins at the least direct gap of 3.58 eV.", "Some polarisation reaches 1 per μm at 4.03 eV, and at 4.30 eV all of them do, a spread of 0.27 eV. The first polarisation lies at 26° from a and the last along b, 90° apart.", "Up to 11 eV, the mean ε₂, smoothed by 0.1 eV, has peaks of 2.0 at 6.5 eV, 1.7 at 9.0 eV and 1.7 at 9.6 eV."]}, "run_times": {"this_property": ["HSE06 single point with band energies (11 atoms, 60 k-points, bands at 4 k-points): 21 s on 16 vCPUs (Intel Xeon).", "r²SCAN single point with independent-particle optics (11 atoms, 105 k-points, 87 bands, k·p interpolation between the k-points): 52 s on 4 vCPUs (Intel Xeon).", "r²SCAN single point with independent-particle optics (11 atoms, 105 k-points, 1 k-point for the optics, 17 empty bands): 15 s on 4 vCPUs (Intel Xeon).", "Together these used 10 vCPU-minutes."]}}